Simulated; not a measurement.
{"formula": "VAl5", "space_group": "P6_322", "property": "magnetic moments under pressure", "method": {"name": "r²SCAN, from cells of slightly less and more volume with the shape and atoms relaxed, at 0 K", "program": "dft", "known_error": "In our tests of r²SCAN on three strongly magnetic metals, the net moment's fall with pressure was within 12% of the measured one in two of them, but three times too small in YFe₂, and in 29 crystals whose d ln m/d ln V was 1 or more, another meta-GGA found no magnetic order in half, and typically differed by a factor of two in the rest."}, "notes": ["The remaining notes are on the crystal's structure and ground state.", "r²SCAN can give a metal moments that are too large, or that the real one lacks, and can choose the wrong order."], "caution": "The crystal's structure or ground state is in some doubt; see the notes after the results.", "structure": {"cell": {"a": 4.859, "c": 8.862}, "sites": [["V", "2c", "1/3", "2/3", 0.25], ["Al", "2b", 0, 0, 0.25], ["Al", "2d", "1/3", "2/3", 0.75], ["Al", "6g", 0.6616, 0, 0]], "relaxed_in": "r²SCAN", "starting_structure": "a calculated one from the Alexandria database"}, "values": {"log_moment_slope_with_log_volume": 4.85, "hydrostatic_bulk_modulus_GPa": 104}, "ground_state": {"method": "r²SCAN", "program": "dft", "energy_above_hull_meV_per_atom": 50, "magnetic_order": "antiferromagnetic"}, "notes_on_the_results": {"notes": ["With 2% less and more volume (steps of 0.02 in ln V), and the shape and atoms relaxed, in the same magnetic order, the pressure changes by +2.18 and −2.00 GPa, which is a bulk modulus of 104 GPa. Each 1% of volume changes a by 0.34% and c by 0.32%.", "The integral of the spin density's size, which is 0.28 μB per atom, changes by −10.06% when squeezed and by +9.35% when stretched, so d ln m/d ln V is 4.85.", "The remaining notes are on the crystal's structure and ground state.", "In its magnetic order, a distortion strains the crystal by up to 0.7% and shifts atoms by up to 0.02 Å, which is averaged out in the structure that is given."]}, "run_times": {"this_property": ["r²SCAN relaxation in a fixed cell, 8 runs (24 atoms, 250 k-points, spin-polarised): from 50 s (2 steps) to 96 s (4 steps) on 16 vCPUs (AMD EPYC), summing to 9.2 min."]}}